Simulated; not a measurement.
{"material": "TiN(001) on MoSi-ended Mo₃Si(001) (A15 structure)", "family": "metal films on silicides and a germanide", "design": {"metal": "TiN(001)", "substrate": "Mo3Si(001):MoSi"}, "interface": "TiN(001) on MoSi-ended Mo₃Si(001) (A15 structure)", "metal_structure": "rock salt", "model": "A clean film on a clean face, at 0 K. It is strained to a common cell with at least six of its atoms to a layer, and never to a smaller one or a multiple of that, even where the two lattices match, so it usually meets the face at many different sites. The work of adhesion is the work to part them, or twice the metal's surface energy if that is less. The contact angle follows from it by the Young–Dupré equation.", "method": "r²SCAN+rVV10 with PAW at 450 eV, in the DFT code. The learned potential PET-MAD searched for the face's reconstruction and the film's placing, and DFT relaxed the lowest that it found, with the ceramic's lower half held and the film's outer layers rigid. There is no dipole correction. Each material's crystal and surface energy, and an insulator's band edges, were calculated once beforehand, and aren't among this design's timed runs.", "check_against_measurements": {"summary": "No measurement of wetting was found for these crystals, so the values are unchecked. On insulating oxides and halides, the same method's changes were 0.73 J/m² off, against 0.84 for predicting none.", "properties": {}}, "known_limit": "The work to part is the strained film's, while the metal's surface energy is the unstrained one. The contact angle, the cap on the work of adhesion and any interface energy therefore mix the two, and may be biased where the strain changes the film's area by over 5%, as it does in this cell. The size of that bias wasn't calculated.", "warnings": ["This face's ending names its highest atoms, or an ionic crystal's highest cation, which needn't make up its whole outer plane.", "The film is perfectly ordered, and none of its elements is let gather at a face. Its contact angle is only formal."], "caution": "Some of these results are doubtful; see the notes after them.", "work_of_adhesion_J_per_m2": 2.29, "work_to_part_J_per_m2": 2.29, "work_to_part_before_sides_relax_J_per_m2": 3.31, "work_to_part_by_PET_MAD_J_per_m2": 1.53, "given_back_as_sides_relax_J_per_m2": {"film": 0.36, "ceramic": 0.66}, "contact_angle_degrees": 73, "metal_surface_energy_J_per_m2": 1.78, "ceramic_surface_energy_mean_of_both_faces_J_per_m2": 3.13, "first_layer_above_highest_ceramic_atom_angstrom": 2.05, "first_layer_to_nearest_ceramic_atom": {"N–Mo": {"least_angstrom": 2.11, "mean_angstrom": 2.77, "film_atoms": 5, "film_atoms_near_the_least": 2, "near_means_within_angstrom": 0.35}, "N–Si": {"least_angstrom": 2.01, "mean_angstrom": 3.14, "film_atoms": 5, "film_atoms_near_the_least": 1, "near_means_within_angstrom": 0.35}, "Ti–Mo": {"least_angstrom": 2.66, "mean_angstrom": 2.85, "film_atoms": 5, "film_atoms_near_the_least": 4, "near_means_within_angstrom": 0.35}, "Ti–Si": {"least_angstrom": 2.55, "mean_angstrom": 2.91, "film_atoms": 5, "film_atoms_near_the_least": 1, "near_means_within_angstrom": 0.35}}, "in_the_top_angstrom_of_a_cell_of_the_bare_face": "1 Si and 2 Mo", "area_angstrom2": 47.5, "film_principal_strains": [0.0318, 0.0318], "angle_as_laid_between_film_shortest_in_plane_bond_and_face_shortest_repeat_degrees": 26.6, "k_mesh": [4, 4, 1], "crystals": ["Mo₃Si is indexed in Pm-3n, with a = 4.874 Å, as DFT relaxed it. It started from the Crystallography Open Database's entry 1539541, which PET-MAD relaxed first."], "structure_relaxed_by_PET_MAD": {"cell_angstrom": [[4.874, 4.874, 0.0], [-4.874, 4.874, 0.0], [0.0, 0.0, 27.975]], "elements": ["Mo", "Mo", "Mo", "Mo", "Si", "Si", "Mo", "Mo", "Mo", "Mo", "Mo", "Mo", "Si", "Si", "Mo", "Mo", "Mo", "Mo", "Mo", "Mo", "Si", "Si", "Mo", "Mo", "Mo", "Mo", "Mo", "Mo", "Si", "Si", "Mo", "Mo", "Ti", "Ti", "Ti", "Ti", "Ti", "N", "N", "N", "N", "N", "Ti", "Ti", "Ti", "Ti", "Ti", "N", "N", "N", "N", "N", "Ti", "Ti", "Ti", "Ti", "Ti", "N", "N", "N", "N", "N", "Ti", "Ti", "Ti", "Ti", "Ti", "N", "N", "N", "N", "N"], "positions_angstrom": [[-3.595, 4.709, 14.062], [1.184, 4.94, 13.599], [-1.186, 4.806, 13.601], [3.59, 5.03, 14.061], [2.436, 7.311, 13.571], [2.432, 2.43, 14.152], [-0.097, 7.369, 12.84], [0.094, 2.379, 12.839], [2.448, 6.08, 11.363], [-2.442, 6.092, 11.482], [-2.45, 3.663, 11.363], [2.443, 3.651, 11.48], [-0.0, 0.001, 11.559], [-0.001, 4.874, 11.337], [-0.012, 7.34, 10.332], [0.013, 2.407, 10.334], [-3.656, 4.874, 9.016], [1.218, 4.874, 9.016], [-1.218, 4.874, 9.016], [3.656, 4.874, 9.016], [-2.437, 2.437, 9.016], [2.437, 2.437, 9.016], [-0.0, 7.311, 7.788], [-0.0, 2.437, 7.788], [2.437, 6.087, 6.641], [-2.437, 6.087, 6.641], [-2.437, 3.661, 6.641], [2.437, 3.661, 6.641], [-0.0, 9.748, 6.46], [-0.0, 4.874, 6.46], [0.002, 7.31, 5.5], [0.002, 2.436, 5.5], [-0.437, 8.167, 16.175], [-1.456, 5.363, 16.238], [2.424, 7.301, 16.17], [-3.447, 9.243, 16.234], [0.412, 11.316, 16.178], [0.482, 6.319, 16.246], [-0.506, 3.412, 16.248], [-1.449, 10.203, 16.152], [-2.448, 7.304, 16.16], [1.43, 9.276, 16.152], [1.434, 9.26, 18.24], [0.48, 6.325, 18.293], [-0.504, 3.407, 18.294], [-1.46, 10.221, 18.24], [-2.449, 7.305, 18.275], [-0.494, 8.276, 18.25], [-1.485, 5.351, 18.274], [2.427, 7.302, 18.249], [-3.409, 9.253, 18.272], [0.474, 11.202, 18.251], [-0.497, 8.277, 20.362], [-1.472, 5.353, 20.362], [2.427, 7.302, 20.362], [-3.422, 9.252, 20.362], [0.478, 11.202, 20.362], [0.478, 6.327, 20.362], [-0.497, 3.403, 20.362], [-1.472, 10.227, 20.362], [-2.447, 7.302, 20.362], [1.452, 9.252, 20.362], [1.452, 9.252, 22.475], [0.478, 6.327, 22.475], [-0.497, 3.403, 22.475], [-1.472, 10.227, 22.475], [-2.447, 7.302, 22.475], [-0.497, 8.277, 22.475], [-1.472, 5.353, 22.475], [2.427, 7.302, 22.475], [-3.422, 9.252, 22.475], [0.478, 11.202, 22.475]]}, "structure_relaxed_by_DFT": {"cell_angstrom": [[4.874, 4.874, 0.0], [-4.874, 4.874, 0.0], [0.0, 0.0, 27.975]], "elements": ["Mo", "Mo", "Mo", "Mo", "Si", "Si", "Mo", "Mo", "Mo", "Mo", "Mo", "Mo", "Si", "Si", "Mo", "Mo", "Mo", "Mo", "Mo", "Mo", "Si", "Si", "Mo", "Mo", "Mo", "Mo", "Mo", "Mo", "Si", "Si", "Mo", "Mo", "Ti", "Ti", "Ti", "Ti", "Ti", "N", "N", "N", "N", "N", "Ti", "Ti", "Ti", "Ti", "Ti", "N", "N", "N", "N", "N", "Ti", "Ti", "Ti", "Ti", "Ti", "N", "N", "N", "N", "N", "Ti", "Ti", "Ti", "Ti", "Ti", "N", "N", "N", "N", "N"], "positions_angstrom": [[-3.59, 4.706, 14.061], [1.18, 4.949, 13.582], [-1.186, 4.796, 13.58], [3.583, 5.037, 14.062], [2.435, 7.309, 13.554], [2.434, 2.434, 14.108], [-0.085, 7.365, 12.87], [0.081, 2.38, 12.871], [2.454, 6.078, 11.357], [-2.456, 6.102, 11.458], [-2.456, 3.668, 11.357], [2.453, 3.644, 11.459], [-0.002, -0.001, 11.557], [-0.001, 4.874, 11.328], [-0.022, 7.344, 10.348], [0.019, 2.403, 10.348], [-3.656, 4.874, 9.016], [1.218, 4.874, 9.016], [-1.218, 4.874, 9.016], [3.656, 4.874, 9.016], [-2.437, 2.437, 9.016], [2.437, 2.437, 9.016], [-0.0, 7.311, 7.788], [-0.0, 2.437, 7.788], [2.437, 6.087, 6.641], [-2.437, 6.087, 6.641], [-2.437, 3.661, 6.641], [2.437, 3.661, 6.641], [-0.0, 9.748, 6.46], [-0.0, 4.874, 6.46], [0.002, 7.31, 5.5], [0.002, 2.436, 5.5], [-0.446, 8.184, 16.141], [-1.415, 5.358, 16.178], [2.429, 7.305, 16.105], [-3.474, 9.253, 16.175], [0.432, 11.304, 16.141], [0.492, 6.339, 16.215], [-0.505, 3.398, 16.216], [-1.439, 10.193, 16.145], [-2.443, 7.307, 16.114], [1.427, 9.293, 16.145], [1.433, 9.27, 18.181], [0.503, 6.334, 18.255], [-0.518, 3.402, 18.256], [-1.448, 10.215, 18.181], [-2.444, 7.307, 18.243], [-0.491, 8.28, 18.204], [-1.472, 5.348, 18.22], [2.43, 7.305, 18.192], [-3.417, 9.262, 18.22], [0.477, 11.204, 18.204], [-0.496, 8.28, 20.316], [-1.471, 5.355, 20.316], [2.428, 7.305, 20.316], [-3.42, 9.255, 20.316], [0.479, 11.204, 20.316], [0.479, 6.33, 20.316], [-0.496, 3.406, 20.316], [-1.471, 10.23, 20.316], [-2.446, 7.305, 20.316], [1.454, 9.255, 20.316], [1.454, 9.255, 22.429], [0.479, 6.33, 22.429], [-0.496, 3.406, 22.429], [-1.471, 10.23, 22.429], [-2.446, 7.305, 22.429], [-0.496, 8.28, 22.429], [-1.471, 5.355, 22.429], [2.428, 7.305, 22.429], [-3.42, 9.255, 22.429], [0.479, 11.204, 22.429]]}, "notes_on_the_results": {"warnings": ["The ceramic's top, from which the height is taken, is at its highest Si, and 0.27 Å above the bare face's. Of the atoms in its outer 1 Å, 1 of 2 Si has risen by 0.27 Å, 2 of 6 Mo have risen by 0.37 Å, 1 of 2 Si has sunk by 0.28 Å and 2 of 6 Mo have sunk by 0.11 Å. The rest have kept their heights within 0.1 Å."]}, "run_times": ["search of a film's placings with PET-MAD (72 atoms): 65 s on 16 vCPUs (AMD EPYC).", "r²SCAN+rVV10 relaxation of a slab, 5 runs (32 to 72 atoms): 39 to 262 s each on 16 vCPUs (AMD EPYC, Intel Xeon)."]}